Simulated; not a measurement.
{"formula": "CoRhTeO6", "space_group": "P-31c", "property": "band gap", "method": {"name": "HSE06, without phonons or spin–orbit coupling", "program": "dft", "known_error": "In our tests on 44 magnetic insulators of 3d metals, HSE06 missed the measured gap, mostly an edge of absorption, by 0.7 eV on average, and was usually too wide."}, "notes": ["Those differ slightly, which adds to the error of any difference between the runs, and can by itself fail a check.", "The least direct gap is taken within one spin.", "HSE06 with spin–orbit coupling isn't set up here for magnets.", "Spin–orbit coupling, which is left out, may change this gap.", "An atomic sphere holds only a third to three quarters of a 4d or 5d ion's spin.", "The remaining notes are on the crystal's structure and ground state.", "The magnetic orders were compared without spin–orbit coupling, which is strong on Rh, and can change which is lowest.", "r²SCAN+U can choose the wrong magnetic order, or give one to a crystal that really has none."], "caution": "Some of these results are doubtful; see the notes after them.", "values": {"band_gap_eV": 0.4, "gap_type": "indirect", "valence_top_at": "M", "conduction_bottom_at": "Γ", "least_direct_gap_eV": 0.68, "least_direct_gap_at": "Γ", "band_gap_with_spin_orbit_eV": null, "sizes_of_the_largest_moments_within_atomic_spheres_μB": {"Co": 2.67, "Rh": 0.57}}, "structure": {"cell": {"a": 5.115, "c": 8.774}, "sites": [["Co", "2b", 0, 0, 0], ["Rh", "2c", "1/3", "2/3", 0.25], ["Te", "2d", "2/3", "1/3", 0.25], ["O", "12i", 0.0064, 0.3516, 0.6313]], "relaxed_in": "r²SCAN+U (U = 2.3 eV on Co)", "starting_structure": "a calculated one from the Alexandria database"}, "ground_state": {"method": "r²SCAN+U", "program": "dft", "energy_above_hull_meV_per_atom": 64, "band_gap_eV": 0.0, "band_gap_with_spin_orbit_eV": 0.0, "magnetic_order": "ferromagnetic", "kind_of_order_is_decided_in_this_method": false}, "notes_on_the_results": {"notes": ["Both edges belong to the minority spin.", "HSE06 can hold up moments and open a false gap in a compound of a 4d or 5d metal that is really a metal, as many ruthenates and molybdates are.", "The remaining notes are on the crystal's structure and ground state.", "The magnetic order is undecided, since the lowest states are too close to rank with confidence.", "The crystal comes out as a metal with its U, which suits insulators: a U favours moments, and an order of charges or orbitals that would open a gap can be missed."]}, "run_times": {"this_property": ["HSE06 single point with band energies, 2 runs (18 atoms, 75 k-points, spin-polarised): 1.9 min (bands at 9 k-points) and 2.2 min (bands at 6 k-points) on 16 vCPUs (AMD EPYC).", "PBEsol+U single point, 6 runs (18 atoms, 18 k-points, spin-polarised): 11 to 23 s each on 4 vCPUs (AMD EPYC), summing to 96 s.", "PBEsol+U search for the lowest filling of the orbitals (18 atoms, 18 k-points, spin-polarised, light settings): 1.8 min on 4 vCPUs (AMD EPYC).", "HSE06 single point with band energies (18 atoms, 75 k-points, bands at 9 k-points, spin-polarised): 12 min on 16 vCPUs (AMD EPYC).", "Together these used 4.4 vCPU-hours."]}}